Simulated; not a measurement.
{"formula": "C12H8F2N2O2", "space_group": "P-1", "property": "orbital make-up of the electronic states", "method": {"name": "r²SCAN+rVV10, with Löwdin's projections of the states", "program": "our DFT code", "known_error": "In our tests on 61 crystals, our DFT code and VASP agreed within 0.05 eV on a centre and 1 point on a share nine times in ten, but another choice of orbitals often changes a share by 10 to 60% of itself, and typically moves a centre by 0.1 eV, or by 0.3 for an early metal's d and 0.7 for a metal's p."}, "notes": ["Our DFT code projects the states on free atoms' orbitals, made orthogonal by Löwdin's method, and our own script averages over energy, so counts and shares are approximate.", "A shell's centre is the mean energy of the middle 80% of its filled states, over all its element's atoms, and its marks are the means around their 10% and 90% points. Its count includes its share of the bonds, so a formally empty shell has one too.", "Energies are from the valence-band top, and states are counted down to −12 eV. A shell may have gaps between its marks, so its centre is a mean and needn't be a level. Weight in a distant band can pull a mark far out, and the centre too.", "The shares of the highest filled and the lowest empty state are means over any states that are degenerate with them. Those within 0.3 eV can differ, since a flatter band nearby can outweigh that state.", "The rest of the states lies in shells that aren't named, such as most elements' outer s, or in no orbital, as between the atoms.", "The remaining notes are on the crystal's structure and ground state.", "In a crystal of molecules, the gap in r²SCAN+rVV10 was typically 35 to 45% narrower than by G₀W₀ in our tests."], "caution": "Some of these results are doubtful; see the notes after them.", "structure": {"cell": {"a": 4.199, "b": 9.289, "c": 13.36, "alpha": 105.95, "beta": 88.82, "gamma": 96.74}, "sites": [["C", "2i", 0.0483, 0.427, 0.195], ["C", "2i", 0.0489, 0.8364, 0.892], ["C", "2i", 0.1042, 0.2792, 0.1889], ["C", "2i", 0.1502, 0.5415, 0.8753], ["C", "2i", 0.2238, 0.6927, 0.5705], ["C", "2i", 0.2427, 0.8021, 0.9632], ["C", "2i", 0.2965, 0.6549, 0.9564], ["C", "2i", 0.3031, 0.97, 0.6071], ["C", "2i", 0.3684, 0.8838, 0.2509], ["C", "2i", 0.378, 0.84, 0.6297], ["C", "2i", 0.4041, 0.1412, 0.2857], ["C", "2i", 0.4327, 0.1108, 0.666], ["H", "2i", 0.014, 0.9514, 0.8974], ["H", "2i", 0.0862, 0.4101, 0.5348], ["H", "2i", 0.1391, 0.9574, 0.5432], ["H", "2i", 0.2667, 0.7763, 0.2004], ["H", "2i", 0.3564, 0.8926, 0.026], ["H", "2i", 0.376, 0.2131, 0.6501], ["H", "2i", 0.4171, 0.3639, 0.3122], ["H", "2i", 0.4539, 0.6287, 0.0104], ["O", "2i", 0.0167, 0.6954, 0.4985], ["O", "2i", 0.2782, 0.5724, 0.5872], ["N", "2i", 0.2872, 0.0048, 0.2271], ["N", "2i", 0.3094, 0.2656, 0.2649], ["F", "2i", 0.1933, 0.5414, 0.2716], ["F", "2i", 0.2008, 0.3968, 0.8618]], "relaxed_in": "r²SCAN+rVV10", "starting_structure": "a measured one from the Crystallography Open Database"}, "values": {"filled_shells": {"C 2p": {"electrons_per_atom": 2.5, "centre_eV": -5.59, "lower_mark_eV": -9.7, "upper_mark_eV": -1.5}, "H 1s": {"electrons_per_atom": 0.6, "centre_eV": -6.62, "lower_mark_eV": -10.3, "upper_mark_eV": -4.1}, "O 2p": {"electrons_per_atom": 4.6, "centre_eV": -5.22, "lower_mark_eV": -9.3, "upper_mark_eV": -2.5}, "N 2p": {"electrons_per_atom": 3.4, "centre_eV": -4.87, "lower_mark_eV": -9.7, "upper_mark_eV": -1.0}, "F 2p": {"electrons_per_atom": 5.2, "centre_eV": -6.85, "lower_mark_eV": -9.9, "upper_mark_eV": -4.0}}, "shares_within_0.3_eV_of_the_valence_band_top_percent": {"C 2p": 64, "N 2p": 31, "F 2p": 2, "O 2p": 1, "the rest": 1}, "shares_within_0.3_eV_of_the_conduction_band_bottom_percent": {"C 2p": 75, "O 2p": 15, "N 2p": 6, "the rest": 4}, "shares_of_the_highest_filled_state_percent": {"C 2p": 64, "N 2p": 31, "F 2p": 3, "O 2p": 1, "the rest": 1}, "shares_of_the_lowest_empty_state_percent": {"C 2p": 74, "O 2p": 16, "N 2p": 5, "the rest": 5}}, "ground_state": {"method": "r²SCAN+rVV10", "program": "our DFT code", "energy_above_hull_meV_per_atom": 281, "magnetic_order": "none"}, "notes_on_the_results": {"notes": ["What a shell has below the lowest energy that is counted, as in the 2s bands of N, O and F, is left out, so its count can be short. That limit may run through a band here, so the marks and centres of H 1s may depend on it.", "The remaining notes are on the crystal's structure and ground state.", "Its volume ends 5% smaller than in the measured structure from which it began. The calculation leaves out thermal and zero-point expansion."]}, "run_times": {"this_property": ["Our DFT code, r²SCAN+rVV10 single point with density of states (52 atoms, 54 k-points, 455-point k-mesh for the density of states): 2.0 min on 16 vCPUs (AMD EPYC)."]}}